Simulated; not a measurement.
{"formula": "Ba3(AsO4)2", "space_group": "R-3m", "property": "quasiparticle band gap", "method": {"name": "G₀W₀ from r²SCAN, without phonons or spin–orbit coupling, but for the values that name the coupling", "program": "dft", "known_error": "In our tests on 11 crystals to which it gave over 7 eV, G₀W₀ from r²SCAN missed the measured band gap by 0.45 eV on average and by up to 0.9, and was too wide in all five oxides and too narrow in three of four fluorides."}, "notes": ["For the gap with spin–orbit coupling, each band edge is moved as the coupling moves it in r²SCAN.", "Excitons absorb light below this gap: by some tens of meV in a covalent semiconductor, by up to several tenths of an eV in an oxide, and by 1 to 4 eV where molecular ions or separate groups, such as NO₂⁻ or VO₄³⁻, hold them.", "The DFT code gives the quasiparticle levels, and our own scripts extrapolate them in plane waves and k-points and interpolate them onto a denser mesh of k-points.", "Coordinates of k are in the reciprocal axes of the conventional cell."], "values": {"band_gap_eV": 7.33, "gap_type": "indirect", "valence_top_at": "zone-boundary point k = (0, 0, 1.5)", "conduction_bottom_at": "Γ", "least_direct_gap_eV": 7.53, "least_direct_gap_at": "Γ", "numerical_error_eV": 0.07, "quasiparticle_weight_at_valence_top": 0.78, "quasiparticle_weight_at_conduction_bottom": 0.84, "gap_between_the_same_states_in_r²SCAN_eV": 5.17, "gap_between_the_same_states_with_bare_exchange_eV": 15.3, "band_gap_with_spin_orbit_eV": 7.32, "least_direct_gap_with_spin_orbit_eV": 7.53}, "structure": {"cell": {"a": 5.783, "c": 21.291}, "sites": [["Ba", "3a", 0, 0, 0], ["Ba", "6c", 0, 0, 0.2061], ["As", "6c", 0, 0, 0.4071], ["O", "6c", 0, 0, 0.3279], ["O", "18h", 0.1595, 0.8405, 0.5659]], "relaxed_in": "r²SCAN", "starting_structure": "a measured one from the Crystallography Open Database"}, "ground_state": {"method": "r²SCAN", "program": "dft", "energy_above_hull_meV_per_atom": 0, "band_gap_eV": 5.17, "magnetic_order": "none"}, "notes_on_the_results": {"notes": ["On 32 k-points, with the screening and the empty bands cut off at 100 eV, G₀W₀'s gap is an unconverged 7.06 eV. Extrapolating the mesh, from 16 and 32 points, changes that by −0.01 eV. Extrapolating the basis, by runs with harder PAW files and cutoffs of up to 260 eV on a coarser mesh, and by a remainder that is fitted to higher cutoffs in small cells, changes it by +0.28 eV. The numerical error is about ±0.07 eV, mostly from the basis.", "Spin–orbit coupling changes r²SCAN's gap by under 0.02 eV."]}, "run_times": {"this_property": ["G₀W₀@r²SCAN quasiparticle energies with their ground state, 5 runs (13 atoms): from 7 s (4 k-points, 521 bands, 100 eV screening cutoff) to 34 s (32 k-points, 521 bands, 100 eV screening cutoff) on 4 vCPUs (AMD EPYC), summing to 1.7 min.", "G₀W₀@r²SCAN quasiparticle energies with their ground state (13 atoms, 4 k-points, 2,011 bands, 260 eV screening cutoff): 26 s on 16 vCPUs (AMD EPYC).", "r²SCAN single point with band energies (13 atoms, 4×4×4 k-mesh, bands at 4 k-points): 6 s on 4 vCPUs (Intel Xeon 6975P-C).", "r²SCAN+SOC single point with band energies (13 atoms, 4×4×4 k-mesh, with a search for the band edges over many further k-points): 12 s on 16 vCPUs (AMD EPYC).", "Together these used 17 vCPU-minutes."]}}